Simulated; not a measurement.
{"formula": "Sr2Zn2AsP2", "space_group": "C2/m", "property": "band gap under pressure", "method": {"name": "r²SCAN, from cells of slightly less and more volume with the shape and atoms relaxed, at 0 K", "program": "dft", "known_error": "In our tests of r²SCAN on nine mostly stiff crystals without moments, the gap's dE/d ln V was on average 1.0 eV from the measured one and its dE/dP 7 meV per GPa, though a soft crystal's error per GPa can be many times that."}, "caution": "Some of these results are doubtful; see the notes after them.", "values": {"gap_slope_with_pressure_meV_per_GPa": null, "gap_slope_with_log_volume_eV": null, "least_direct_gap_slope_with_log_volume_eV": 0.12, "hydrostatic_bulk_modulus_GPa": 59.1}, "structure": {"cell": {"a": 15.97, "b": 4.178, "c": 11.759, "beta": 126.03}, "sites": [["Sr", "4i", 0.1114, 0, 0.4521], ["Sr", "4i", 0.2346, 0, 0.8399], ["Zn", "4i", 0.0891, 0, 0.1488], ["Zn", "4i", 0.4629, 0, 0.1802], ["As", "4i", 0.4256, 0, 0.3737], ["P", "4i", 0.107, 0, 0.9571], ["P", "4i", 0.3525, 0, 0.7114]], "relaxed_in": "r²SCAN", "starting_structure": "a calculated one, made by putting other elements into a structure from the Materials Project or the Crystallography Open Database and relaxing it with the learned potential PET-OMat"}, "ground_state": {"method": "r²SCAN", "program": "dft", "energy_above_hull_meV_per_atom": 13, "band_gap_eV": 0.31, "magnetic_order": "none"}, "notes_on_the_results": {"notes": ["With 1% less and more volume (steps of 0.01 in ln V), and the shape and atoms relaxed, the pressure changes by +0.60 and −0.58 GPa, which is a bulk modulus of 59.1 GPa. Each 1% of volume changes a by 0.35%, b by 0.30% and c by 0.32%, and the angles too.", "The r²SCAN gap changes by −4 meV when squeezed and by −4 meV when stretched. Those make no single slope, as the bottom of the conduction bands moves to another k-point when stretched. The squeezed side alone gives a dE/d ln V of 0.36 eV and the stretched side −0.40, and neither counts as a result.", "The least direct gap changes by −1 meV when squeezed and by +1 meV when stretched, so its dE/d ln V is 0.12 eV and its dE/dP is −2.0 meV per GPa.", "A slope of under 1 eV in the volume is within the method's error, so even its sign is unsure.", "The remaining notes are on the crystal's structure and ground state.", "In r²SCAN, a gap as narrow as this crystal's is often half the real one, or less."]}, "run_times": {"this_property": ["r²SCAN relaxation in a fixed cell, 7 runs (14 atoms, 135 k-points): from 9 s (3 steps) to 34 s (5 steps) on 16 vCPUs, summing to 2.1 min.", "r²SCAN single point with band energies, 3 runs (14 atoms, 81 k-points, bands at 63 k-points): 8 to 17 s each on 16 vCPUs, summing to 40 s.", "Together these used 45 vCPU-minutes."]}}